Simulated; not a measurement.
{"formula": "YSc3O6", "space_group": "Ia-3", "property": "orbital make-up of the electronic states", "method": {"name": "r²SCAN, with Löwdin's projections of the states", "program": "our DFT code", "known_error": "In our tests on 61 crystals, our DFT code and VASP agreed within 0.05 eV on a centre and 1 point on a share nine times in ten, but another choice of orbitals often changes a share by 10 to 60% of itself, and typically moves a centre by 0.1 eV, or by 0.3 for an early metal's d and 0.7 for a metal's p."}, "notes": ["Our DFT code projects the states on free atoms' orbitals, made orthogonal by Löwdin's method, and our own script averages over energy, so counts and shares are approximate.", "A shell's centre is the mean energy of the middle 80% of its filled states, over all its element's atoms, and its marks are the means around their 10% and 90% points. Its count includes its share of the bonds, so a formally empty shell has one too.", "What a shell has below the lowest energy that is counted, as in the 2s bands of N, O and F, is left out, so its count can be short.", "Energies are from the valence-band top, and states are counted down to −12 eV. A shell may have gaps between its marks, so its centre is a mean and needn't be a level. Weight in a distant band can pull a mark far out, and the centre too.", "The shares of the highest filled and the lowest empty state are means over any states that are degenerate with them. Those within 0.3 eV can differ, since a flatter band nearby can outweigh that state.", "The rest of the states lies in shells that aren't named, such as most elements' outer s, or in no orbital, as between the atoms. Most metals' empty p shells aren't projected on, so their neighbours' counts and shares take in part of that weight.", "The d shells of Y and Sc are wide enough to take in part of the neighbours' states, so their weight in the filled states can be too high.", "The remaining notes are on the crystal's structure and ground state.", "The gap in r²SCAN is typically 20 to 30% too narrow, by our tests."], "structure": {"cell": {"a": 10.032}, "sites": [["Y", "8a", 0, 0, 0], ["Sc", "24d", 0.2804, 0, 0.25], ["O", "48e", 0.1022, 0.1484, 0.6318]], "relaxed_in": "r²SCAN", "starting_structure": "an ordered model of a disordered alloy, made by putting other elements into a structure from the Materials Project or the Crystallography Open Database and relaxing it with the learned potential PET-OMat"}, "values": {"filled_shells": {"Y 4d": {"electrons_per_atom": 1.2, "centre_eV": -2.46, "lower_mark_eV": -3.4, "upper_mark_eV": -1.0}, "Sc 3d": {"electrons_per_atom": 1.2, "centre_eV": -2.28, "lower_mark_eV": -3.2, "upper_mark_eV": -1.0}, "O 2p": {"electrons_per_atom": 5.0, "centre_eV": -1.8, "lower_mark_eV": -3.1, "upper_mark_eV": -0.5}}, "shares_within_0.3_eV_of_the_valence_band_top_percent": {"O 2p": 94, "Sc 3d": 2, "Y 4d": 1, "the rest": 2}, "shares_within_0.3_eV_of_the_conduction_band_bottom_percent": {"Sc 3d": 92, "O 2p": 4, "Y 4d": 2, "the rest": 2}, "shares_of_the_highest_filled_state_percent": {"O 2p": 95, "Y 4d": 2, "Sc 3d": 1, "the rest": 2}, "shares_of_the_lowest_empty_state_percent": {"Sc 3d": 97, "O 2p": 2, "the rest": 1}}, "ground_state": {"method": "r²SCAN", "program": "our DFT code", "energy_above_hull_meV_per_atom": 33, "magnetic_order": "none"}, "run_times": {"this_property": ["Our DFT code, r²SCAN single point with density of states (40 atoms, 4×4×4 k-mesh, 8×8×8 k-mesh for the density of states): 35 s on 16 vCPUs (AMD EPYC)."]}}